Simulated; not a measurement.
{"formula": "Ti2CoIr9", "space_group": "P4/mmm", "property": "relaxed structure and formation energy", "method": {"name": "r²SCAN", "program": "dft", "known_error": "On magnetic metals in our tests, it missed measured formation enthalpies by 0.08 eV per atom and volumes by 2% on average. Its competing phases and elements may have used any of our builds. Put on one zero, their energies agreed within 0.13 meV per atom in nine of ten, but about one magnetic run in fifty ended in another state."}, "notes": ["A learned potential took the relaxation's first steps, and DFT finished it. No distortion of lower symmetry was looked for, except any that an order of spins or orbitals brings, so the crystal may be unstable against one.", "The values with spin–orbit coupling rest on a further run, with no atom moved and the spins started along c. All the others leave it out.", "The hull is built from a list of measured and predicted phases of these elements, in the same method. Most of those were relaxed by a learned potential and then loosely by DFT, which in a few left the potential's cell as it was.", "In our tests the cohesive energies of 22 transition metals missed by 0.4 eV per atom on average, and a compound carries its elements' errors in proportion.", "The states at the Fermi level are averaged over about 0.1 eV.", "A label such as Ir1 counts that element's sites, in the structure's order.", "The formation energy is relative to ω-Ti (lower in r²SCAN than its usual form), ferromagnetic fcc Co (lower in r²SCAN than its usual form) and fcc Ir.", "Our list of phases has no other structure of this formula, so none was compared.", "r²SCAN puts the magnetic metals Cr, Fe and Co too low in energy beside many of their compounds, so one that has been made can seem unstable, most of all where that element is among its competing phases. In our tests, the formation energies of CoSb, Co₂P, Zr₂Co, HfCo₂, FeGe, FeSi and Cr₃Si lay about 0.1 to 0.2 eV per atom above measured ones, but those of Pt's alloys with Cr or Fe (CrPt₃, FePt, FePt₃ and Fe₃Pt) lay about as far below.", "r²SCAN can give a metal moments that are too large, or that the real one lacks, and can choose the wrong order."], "values": {"formation_energy_eV_per_atom": -0.504, "energy_above_hull_meV_per_atom": 27, "cohesive_energy_eV_per_atom": 7.02, "band_gap_eV": 0.0, "states_at_fermi_level_per_eV_per_atom": 0.66, "unenhanced_sommerfeld_coefficient_mJ_per_K2_per_mol_of_atoms": 1.56, "density_g_per_cm3": 18.56, "volume_Å3_per_atom": 14.05, "magnetic_order": "antiferromagnetic", "kind_of_order_is_decided_in_this_method": true, "net_moment_μB_per_formula_unit": 0.0, "formation_energy_with_spin_orbit_eV_per_atom": -0.503, "band_gap_with_spin_orbit_eV": 0.0, "states_at_fermi_level_with_spin_orbit_per_eV_per_atom": 0.68, "dimensions_of_bonding": 3, "is_polar": false, "nearest_neighbours_Å": {"Co–Ir": 2.68, "Ir–Ir": 2.68, "Ti–Ir": 2.71}, "neighbours": {"Ti": "12 Ir (4 at 2.71 and 8 at 2.72 Å) [cuboctahedron]", "Co": "12 Ir (8 at 2.68 and 4 at 2.71 Å) [cuboctahedron]", "Ir1": "8 Ir at 2.68 Å and 4 Co at 2.71 Å [cuboctahedron]", "Ir2": "8 Ir (4 at 2.71 and 4 at 2.72 Å) and 4 Ti at 2.72 Å [cuboctahedron]", "Ir3": "4 Ti at 2.71 Å and 8 Ir (4 at 2.72 and 4 at 2.73 Å) [cuboctahedron]", "Ir4": "2 Co at 2.68 Å, 8 Ir (2 at 2.68, 4 at 2.71 and 2 at 2.73 Å) and 2 Ti at 2.72 Å [cuboctahedron]"}, "shortest_distances_of_other_pairs_Å": {"Ti–Co": 3.81, "Ti–Ti": 3.83, "Co–Co": 3.83}, "lowest_mixture_of_other_formulas": [{"formula": "TiIr7", "space_group": "Fm-3m", "share_of_atoms": 0.5, "formation_energy_eV_per_atom": -0.409, "structure_is_from": "Alexandria"}, {"formula": "TiIr3", "space_group": "Pm-3m", "share_of_atoms": 0.417, "formation_energy_eV_per_atom": -0.782, "structure_is_from": "the Materials Project"}, {"formula": "Co", "share_of_atoms": 0.083}], "energy_above_that_mixture_meV_per_atom": 27}, "structure": {"cell": {"a": 3.83, "c": 11.492}, "sites": [["Ti", "2g", 0, 0, 0.3319], ["Co", "1a", 0, 0, 0], ["Ir", "1c", 0.5, 0.5, 0], ["Ir", "2e", 0, 0.5, 0.5], ["Ir", "2h", 0.5, 0.5, 0.3322], ["Ir", "4i", 0, 0.5, 0.1632]], "relaxed_in": "r²SCAN", "before_relaxation": {"source": "a calculated one from the Alexandria database", "space_group": "P4/mmm", "cell": {"a": 3.853, "c": 11.581}, "sites": [["Ti", "2g", 0, 0, 0.3326], ["Co", "1a", 0, 0, 0], ["Ir", "1c", 0.5, 0.5, 0], ["Ir", "2e", 0, 0.5, 0.5], ["Ir", "2h", 0.5, 0.5, 0.3319], ["Ir", "4i", 0, 0.5, 0.1631]]}}, "run_times": {"relaxation_and_ground_state": ["The learned potential PET-OMat, first guess at the structure, which DFT may not use (12 atoms): 11 s on 4 vCPUs (AMD EPYC).", "r²SCAN single point, 3 runs (12 atoms): from 14 s (50 k-points, spin-polarised) to 21 s (256 k-points, spin-polarised, light settings) on 4 vCPUs, summing to 53 s.", "r²SCAN single point, 7 runs (spin-polarised): from 11 s (12 atoms, 486 k-points) to 31 s (24 atoms, 243 k-points) on 16 vCPUs (AMD EPYC), summing to 2.1 min.", "r²SCAN relaxation, 3 runs (spin-polarised, 4 steps): from 14 s (12 atoms, 256 k-points) to 24 s (24 atoms, 147 k-points) on 16 vCPUs (AMD EPYC), summing to 53 s.", "r²SCAN relaxation (24 atoms, 147 k-points, spin-polarised, 4 steps): 5.0 min on 16 vCPUs (AMD EPYC).", "r²SCAN single point, 2 runs (24 atoms, 243 k-points, spin-polarised): 2.1 to 3.0 min each on 16 vCPUs (AMD EPYC).", "r²SCAN single point with band energies (24 atoms, 243 k-points, bands at 65 k-points, spin-polarised): 63 s on 16 vCPUs (AMD EPYC).", "r²SCAN single point with density of states (24 atoms, 64 k-points, 512-point k-mesh for the density of states, spin-polarised): 28 s on 16 vCPUs (AMD EPYC).", "r²SCAN+SOC single point with density of states (24 atoms, 64 k-points, 512-point k-mesh for the density of states): 1.9 min on 16 vCPUs (AMD EPYC).", "Together these used 4.5 vCPU-hours."]}}